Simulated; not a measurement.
{"formula": "TiNb3Ge2C2", "space_group": "P3m1", "property": "relaxed structure and formation energy", "method": {"name": "r²SCAN", "program": "dft", "known_error": "On alloys and other crystals with few anions or none in our tests, it missed measured formation enthalpies by 0.05 eV per atom and volumes by 1.5% on average. Its competing phases and elements may have used any of our builds. Put on one zero, their energies agreed within 0.13 meV per atom in nine of ten, but about one magnetic run in fifty ended in another state."}, "notes": ["A learned potential took the relaxation's first steps, and DFT finished it. No distortion of lower symmetry was looked for, except any that an order of spins or orbitals brings, so the crystal may be unstable against one.", "The hull is built from a list of measured and predicted phases of these elements, in the same method. Most of those were relaxed by a learned potential and then loosely by DFT, which in a few left the potential's cell as it was.", "In our tests the cohesive energies of 22 transition metals missed by 0.4 eV per atom on average, and a compound carries its elements' errors in proportion.", "The states at the Fermi level are averaged over about 0.1 eV.", "A label such as Nb1 counts that element's sites, in the structure's order.", "The formation energy is relative to ω-Ti (lower in r²SCAN than its usual form), bcc Nb, diamond Ge and graphite.", "Our list of phases has no other structure of this formula, so none was compared."], "values": {"formation_energy_eV_per_atom": -0.66, "energy_above_hull_meV_per_atom": 25, "cohesive_energy_eV_per_atom": 6.53, "band_gap_eV": 0.0, "states_at_fermi_level_per_eV_per_atom": 0.51, "unenhanced_sommerfeld_coefficient_mJ_per_K2_per_mol_of_atoms": 1.2, "density_g_per_cm3": 7.3, "volume_Å3_per_atom": 14.1, "magnetic_order": "none", "dimensions_of_bonding": 3, "is_polar": true, "nearest_neighbours_Å": {"Ti–C": 2.15, "Nb–C": 2.19, "Ti–Ge": 2.71, "Nb–Ge": 2.72}, "neighbours": {"Ti": "3 C at 2.15 Å, 3 Ge at 2.71 Å, 3 Nb at 2.96 Å and 6 Ti at 3.20 Å", "Nb1 and Nb2": "3 C at 2.19 to 2.20 Å, 3 Ge at 2.72 to 2.75 Å and 9 Nb at 3.00 to 3.20 Å", "Nb3": "3 C at 2.21 Å, 3 Ge at 2.73 Å, 3 Ti at 2.96 Å and 6 Nb at 3.20 Å", "Ge1": "6 Nb (3 at 2.72 and 3 at 2.73 Å) [distorted trigonal prism]", "Ge2": "3 Ti at 2.71 Å and 3 Nb at 2.75 Å", "C1": "6 Nb (3 at 2.19 and 3 at 2.20 Å) [CNb₆ octahedron, angles 86 to 94°]", "C2": "3 Ti at 2.15 Å and 3 Nb at 2.21 Å [CTi₃Nb₃ octahedron, angles 85 to 96°]"}, "shortest_distances_of_other_pairs_Å": {"Ge–Ge": 3.2}, "lowest_mixture_of_other_formulas": [{"formula": "Nb2GeC", "space_group": "P6_3/mmc", "share_of_atoms": 0.417, "formation_energy_eV_per_atom": -0.597, "structure_is_from": "the Materials Project"}, {"formula": "Ti2NbGeC2", "space_group": "P6_3/mmc", "share_of_atoms": 0.375, "formation_energy_eV_per_atom": -0.861, "structure_is_from": "our own calculations"}, {"formula": "Nb5Ge3C", "space_group": "P6_3/mcm", "share_of_atoms": 0.188, "formation_energy_eV_per_atom": -0.606, "structure_is_from": "OQMD"}, {"formula": "Ge", "share_of_atoms": 0.021}], "energy_above_that_mixture_meV_per_atom": 25}, "structure": {"cell": {"a": 3.204, "c": 12.692}, "sites": [["Ti", "1a", 0, 0, 0], ["Nb", "1a", 0, 0, 0.3161], ["Nb", "1b", "1/3", "2/3", 0.5024], ["Nb", "1b", "1/3", "2/3", 0.8176], ["Ge", "1a", 0, 0, 0.6599], ["Ge", "1b", "1/3", "2/3", 0.1559], ["C", "1c", "2/3", "1/3", 0.4089], ["C", "1c", "2/3", "1/3", 0.9132]], "relaxed_in": "r²SCAN", "before_relaxation": {"source": "a calculated one from the Open Quantum Materials Database", "space_group": "P3m1", "cell": {"a": 3.202, "c": 12.872}, "sites": [["Ti", "1a", 0, 0, 0], ["Nb", "1a", 0, 0, 0.3164], ["Nb", "1b", "1/3", "2/3", 0.5022], ["Nb", "1b", "1/3", "2/3", 0.8193], ["Ge", "1a", 0, 0, 0.6604], ["Ge", "1b", "1/3", "2/3", 0.1556], ["C", "1c", "2/3", "1/3", 0.4091], ["C", "1c", "2/3", "1/3", 0.9142]]}}, "notes_on_the_results": {"notes": ["Through its 3 C, Ti shares edges with 3 Nb, and corners with 6 Ti (Ti–C–Ti 96°) and 3 Nb. Through their 3 C, Nb1 and Nb2 each share edges with 3 Nb, and corners with 9 Nb (Nb–C–Nb 94 to 180°). Through its 3 C, Nb3 shares edges with 3 Ti, and corners with 3 Ti and 6 Nb (Nb–C–Nb 93°). That count leaves out Ge.", "No lower state came from starting with parallel or opposed spins."]}, "run_times": {"relaxation_and_ground_state": ["The learned potential PET-MAD, first guess at the structure, which DFT may not use (8 atoms): 12 s on 4 vCPUs (AMD EPYC).", "r²SCAN single point, 9 runs (8 atoms): from 9 s (363 k-points, light settings) to 19 s (972 k-points) on 4 vCPUs (AMD EPYC), summing to 1.9 min.", "r²SCAN single point, 3 runs (16 atoms, spin-polarised, light settings): from 11 s (225 k-points) to 26 s (288 k-points) on 16 vCPUs (AMD EPYC), summing to 61 s.", "r²SCAN relaxation, 2 runs (8 atoms, 5 steps): 10 s (432 k-points) and 13 s (972 k-points) on 16 vCPUs (AMD EPYC).", "r²SCAN single point with band energies (8 atoms, 432 k-points, bands at 230 k-points): 12 s on 16 vCPUs (AMD EPYC).", "Together these used 34 vCPU-minutes."]}}